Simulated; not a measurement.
{"material": "Na(110) on NbC(001) (rock salt structure)", "family": "metal films on conducting carbides and nitrides", "design": {"metal": "Na(110)", "substrate": "NbC(001)"}, "interface": "Na(110) on NbC(001) (rock salt structure)", "metal_structure": "bcc", "model": "A clean film on a clean face, at 0 K. It is strained to a common cell with at least six of its atoms to a layer, and never to a smaller one or a multiple of that, even where the two lattices match, so it usually meets the face at many different sites. The work of adhesion is the work to part them, or twice the metal's surface energy if that is less. The contact angle follows from it by the Young–Dupré equation.", "method": "r²SCAN+rVV10 with PAW at 450 eV, in the DFT code. The learned potential PET-MAD searched for the face's reconstruction and the film's placing, and DFT relaxed the lowest that it found, with the ceramic's lower half held and the film's outer layers rigid. There is no dipole correction. Each material's crystal and surface energy, and an insulator's band edges, were calculated once beforehand, and aren't among this design's timed runs.", "check_against_measurements": {"summary": "The work of adhesion was compared with published wetting, mostly read at second hand (Samsonov 1980, Xiao 1996, Nicholas 1998, Frage 2002, and others). Nearly all is of liquid drops, whose works were divided by 0.78, the median ratio of the liquids' measured tensions to the calculated surface energies. Only six pairs on these crystals were scored, too few for a verdict. Changes between Ag, Cu, Co and Ni on TiN were 0.89 J/m² off, against 1.68 for predicting none. The one change of substrate was 2.7 J/m² off, against a single doubtful angle for Co on ZrN, so the least change is supported only for a change of metal. On TiN and TiC, Ag, Cu, Co and Sn came out 0.5 to 1.2 J/m² too high. Pairs that reacted in the laboratory or were disputed were left out, though some are allowed here, such as Co on TiC. The angle was not scored, and the height is unchecked. Those six are all on the rock salt structure. Two that were found later, Cu on Mo₂C and Ag on Ti₂SnC, were missed by 0.1 and 0.2 J/m². The second was calculated to wet fully, so its value is just twice silver's surface energy. The other structures are unchecked, as are films of Sb, Bi and compounds.", "properties": {"work of adhesion": {"bar": "missed, with an error in a change of 1.30 J/m² where at most 0.45 was allowed, on 4 independent changes where 8 were needed", "least_change_taken_as_resolved": "1.5 J/m²"}}}, "caution": "Some of these results are doubtful; see the notes after them.", "work_of_adhesion_J_per_m2": 0.53, "work_to_part_J_per_m2": 1.01, "work_to_part_before_sides_relax_J_per_m2": 1.05, "work_to_part_by_PET_MAD_J_per_m2": 0.8, "given_back_as_sides_relax_J_per_m2": {"film": 0.03, "ceramic": 0.01}, "contact_angle_degrees": 0, "metal_surface_energy_J_per_m2": 0.26, "ceramic_surface_energy_mean_of_both_faces_J_per_m2": 1.97, "first_layer_above_highest_ceramic_atom_angstrom": 2.54, "first_layer_to_nearest_ceramic_atom": {"Na–Nb": {"least_angstrom": 3.21, "mean_angstrom": 3.33, "film_atoms": 10, "film_atoms_near_the_least": 10, "near_means_within_angstrom": 0.35}, "Na–C": {"least_angstrom": 2.57, "mean_angstrom": 2.68, "film_atoms": 10, "film_atoms_near_the_least": 8, "near_means_within_angstrom": 0.35}}, "in_the_top_angstrom_of_a_cell_of_the_bare_face": "1 C and 1 Nb", "area_angstrom2": 120.2, "film_principal_strains": [-0.0093, -0.0317], "angle_as_laid_between_film_shortest_in_plane_bond_and_face_shortest_repeat_degrees": 26.6, "k_mesh": [4, 2, 1], "structure_relaxed_by_PET_MAD": {"cell_angstrom": [[3.165, 6.329, 0.0], [-15.823, 6.329, 0.0], [0.0, 0.0, 29.449]], "elements": ["Nb", "Nb", "Nb", "Nb", "Nb", "Nb", "Nb", "Nb", "Nb", "Nb", "Nb", "Nb", "C", "C", "C", "C", "C", "C", "C", "C", "C", "C", "C", "C", "Nb", "Nb", "Nb", "Nb", "Nb", "Nb", "Nb", "Nb", "Nb", "Nb", "Nb", "Nb", "C", "C", "C", "C", "C", "C", "C", "C", "C", "C", "C", "C", "Nb", "Nb", "Nb", "Nb", "Nb", "Nb", "Nb", "Nb", "Nb", "Nb", "Nb", "Nb", "C", "C", "C", "C", "C", "C", "C", "C", "C", "C", "C", "C", "Nb", "Nb", "Nb", "Nb", "Nb", "Nb", "Nb", "Nb", "Nb", "Nb", "Nb", "Nb", "C", "C", "C", "C", "C", "C", "C", "C", "C", "C", "C", "C", "Na", "Na", "Na", "Na", "Na", "Na", "Na", "Na", "Na", "Na", "Na", "Na", "Na", "Na", "Na", "Na", "Na", "Na", "Na", "Na", "Na", "Na", "Na", "Na", "Na", "Na", "Na", "Na", "Na", "Na", "Na", "Na", "Na", "Na", "Na", "Na", "Na", "Na", "Na", "Na"], "positions_angstrom": [[-11.076, 7.911, 5.676], [-11.076, 11.076, 5.676], [-7.912, 7.911, 5.676], [-11.076, 4.746, 5.676], [-4.747, 4.746, 5.676], [-4.747, 7.911, 5.676], [-7.912, 4.746, 5.676], [-1.583, 4.746, 5.676], [-1.583, 7.911, 5.676], [-14.241, 7.911, 5.676], [1.582, 4.746, 5.676], [-1.583, 1.582, 5.676], [-12.659, 9.492, 5.5], [3.164, 6.328, 5.5], [-9.494, 9.492, 5.5], [-12.659, 6.328, 5.5], [-6.33, 6.328, 5.5], [-6.33, 9.492, 5.5], [-9.494, 6.328, 5.5], [-3.165, 6.328, 5.5], [-6.33, 3.163, 5.5], [-0.001, 3.163, 5.5], [-0.001, 6.328, 5.5], [-3.165, 3.163, 5.5], [-12.658, 6.329, 7.774], [-12.658, 9.494, 7.774], [-9.494, 6.329, 7.774], [-9.494, 9.494, 7.774], [-6.329, 3.164, 7.774], [-6.329, 6.329, 7.774], [-6.329, 9.494, 7.774], [-3.164, 3.164, 7.774], [-3.164, 6.329, 7.774], [0.0, 0.0, 7.774], [-0.0, 3.164, 7.774], [-0.0, 6.329, 7.774], [-11.076, 7.911, 7.774], [-11.076, 11.076, 7.774], [-7.911, 7.911, 7.774], [-11.076, 4.747, 7.774], [-4.747, 4.747, 7.774], [-4.747, 7.911, 7.774], [-7.911, 4.747, 7.774], [-1.582, 4.747, 7.774], [-1.582, 7.911, 7.774], [-14.24, 7.911, 7.774], [1.582, 4.747, 7.774], [-1.582, 1.582, 7.774], [-11.078, 7.908, 9.962], [-11.072, 11.08, 9.962], [-7.908, 7.911, 9.956], [-11.076, 4.749, 9.96], [-4.747, 4.743, 9.958], [-4.749, 7.912, 9.956], [-7.911, 4.743, 9.958], [-1.58, 4.746, 9.957], [-1.58, 7.915, 9.959], [-14.238, 7.91, 9.959], [1.58, 4.748, 9.956], [-1.582, 1.586, 9.958], [-12.657, 9.493, 10.03], [-0.001, -0.002, 10.031], [-9.494, 9.49, 10.031], [-12.658, 6.327, 10.038], [-6.329, 6.324, 10.028], [-6.331, 9.492, 10.029], [-9.492, 6.326, 10.032], [-3.164, 6.327, 10.027], [-6.33, 3.161, 10.033], [0.002, 3.162, 10.029], [-0.0, 6.329, 10.029], [-3.163, 3.164, 10.034], [-12.661, 6.328, 12.12], [-12.658, 9.495, 12.105], [-9.487, 6.321, 12.108], [-9.498, 9.49, 12.105], [-6.334, 3.162, 12.111], [-6.327, 6.316, 12.103], [-6.336, 9.494, 12.105], [-3.164, 3.164, 12.113], [-3.167, 6.328, 12.101], [-15.834, 6.334, 12.106], [0.002, 3.161, 12.106], [-0.006, 6.338, 12.104], [-11.08, 7.91, 12.369], [-11.08, 11.075, 12.369], [-7.914, 7.907, 12.382], [-11.078, 4.744, 12.358], [-4.752, 4.743, 12.364], [-4.752, 7.906, 12.382], [-7.916, 4.742, 12.353], [-1.584, 4.749, 12.384], [-1.586, 7.911, 12.365], [-14.246, 7.911, 12.358], [1.578, 4.748, 12.38], [-1.586, 1.584, 12.353], [1.523, 7.972, 14.875], [3.063, 11.142, 14.891], [-1.019, 11.134, 14.88], [-2.195, 7.856, 14.884], [-3.161, 14.16, 14.892], [-4.717, 10.976, 14.873], [-7.185, 14.179, 14.874], [-5.123, 17.261, 14.872], [-10.723, 14.399, 14.868], [-11.835, 11.145, 14.878], [3.704, 8.822, 18.011], [2.142, 5.644, 17.928], [1.179, 11.328, 17.947], [-0.372, 8.163, 17.992], [-1.249, 13.904, 17.936], [-2.855, 10.734, 17.993], [-5.388, 13.25, 17.927], [-6.944, 10.076, 18.016], [-7.94, 15.799, 18.007], [-9.519, 12.633, 17.916], [1.706, 8.492, 20.972], [3.288, 11.656, 20.972], [-0.826, 11.023, 20.972], [-2.408, 7.859, 20.972], [-3.358, 13.555, 20.972], [-4.94, 10.39, 20.972], [-7.471, 12.922, 20.972], [-5.889, 16.086, 20.972], [-10.003, 15.454, 20.972], [-11.585, 12.289, 20.972], [3.763, 8.808, 23.949], [2.18, 5.644, 23.949], [1.231, 11.34, 23.949], [-0.351, 8.175, 23.949], [-1.3, 13.871, 23.949], [-2.883, 10.707, 23.949], [-5.414, 13.238, 23.949], [-6.997, 10.074, 23.949], [-7.946, 15.77, 23.949], [-9.528, 12.606, 23.949]]}, "structure_relaxed_by_DFT": {"cell_angstrom": [[3.165, 6.329, 0.0], [-15.823, 6.329, 0.0], [0.0, 0.0, 29.449]], "elements": ["Nb", "Nb", "Nb", "Nb", "Nb", "Nb", "Nb", "Nb", "Nb", "Nb", "Nb", "Nb", "C", "C", "C", "C", "C", "C", "C", "C", "C", "C", "C", "C", "Nb", "Nb", "Nb", "Nb", "Nb", "Nb", "Nb", "Nb", "Nb", "Nb", "Nb", "Nb", "C", "C", "C", "C", "C", "C", "C", "C", "C", "C", "C", "C", "Nb", "Nb", "Nb", "Nb", "Nb", "Nb", "Nb", "Nb", "Nb", "Nb", "Nb", "Nb", "C", "C", "C", "C", "C", "C", "C", "C", "C", "C", "C", "C", "Nb", "Nb", "Nb", "Nb", "Nb", "Nb", "Nb", "Nb", "Nb", "Nb", "Nb", "Nb", "C", "C", "C", "C", "C", "C", "C", "C", "C", "C", "C", "C", "Na", "Na", "Na", "Na", "Na", "Na", "Na", "Na", "Na", "Na", "Na", "Na", "Na", "Na", "Na", "Na", "Na", "Na", "Na", "Na", "Na", "Na", "Na", "Na", "Na", "Na", "Na", "Na", "Na", "Na", "Na", "Na", "Na", "Na", "Na", "Na", "Na", "Na", "Na", "Na"], "positions_angstrom": [[-11.076, 7.911, 5.676], [-11.076, 11.076, 5.676], [-7.912, 7.911, 5.676], [-11.076, 4.746, 5.676], [-4.747, 4.746, 5.676], [-4.747, 7.911, 5.676], [-7.912, 4.746, 5.676], [-1.583, 4.746, 5.676], [-1.583, 7.911, 5.676], [-14.241, 7.911, 5.676], [1.582, 4.746, 5.676], [-1.583, 1.582, 5.676], [-12.659, 9.492, 5.5], [3.164, 6.328, 5.5], [-9.494, 9.492, 5.5], [-12.659, 6.328, 5.5], [-6.33, 6.328, 5.5], [-6.33, 9.492, 5.5], [-9.494, 6.328, 5.5], [-3.165, 6.328, 5.5], [-6.33, 3.163, 5.5], [-0.001, 3.163, 5.5], [-0.001, 6.328, 5.5], [-3.165, 3.163, 5.5], [-12.658, 6.329, 7.774], [-12.658, 9.494, 7.774], [-9.494, 6.329, 7.774], [-9.494, 9.494, 7.774], [-6.329, 3.164, 7.774], [-6.329, 6.329, 7.774], [-6.329, 9.494, 7.774], [-3.164, 3.164, 7.774], [-3.164, 6.329, 7.774], [0.0, 0.0, 7.774], [0.0, 3.164, 7.774], [0.0, 6.329, 7.774], [-11.076, 7.911, 7.774], [-11.076, 11.076, 7.774], [-7.911, 7.911, 7.774], [-11.076, 4.747, 7.774], [-4.747, 4.747, 7.774], [-4.747, 7.911, 7.774], [-7.911, 4.747, 7.774], [-1.582, 4.747, 7.774], [-1.582, 7.911, 7.774], [-14.24, 7.911, 7.774], [1.582, 4.747, 7.774], [-1.582, 1.582, 7.774], [-11.075, 7.907, 9.951], [-11.072, 11.082, 9.951], [-7.906, 7.912, 9.944], [-11.076, 4.752, 9.952], [-4.743, 4.742, 9.948], [-4.748, 7.914, 9.942], [-7.909, 4.745, 9.949], [-1.577, 4.745, 9.943], [-1.582, 7.918, 9.948], [-14.235, 7.91, 9.952], [1.581, 4.748, 9.942], [-1.581, 1.586, 9.949], [-12.655, 9.497, 10.065], [-0.0, 0.0, 10.067], [-9.492, 9.493, 10.066], [-12.656, 6.33, 10.072], [-6.325, 6.328, 10.062], [-6.329, 9.495, 10.063], [-9.489, 6.331, 10.068], [-3.162, 6.33, 10.064], [-6.329, 3.164, 10.069], [0.004, 3.165, 10.063], [0.0, 6.332, 10.062], [-3.161, 3.167, 10.07], [-12.657, 6.33, 12.138], [-12.656, 9.497, 12.121], [-9.482, 6.327, 12.128], [-9.492, 9.492, 12.123], [-6.331, 3.162, 12.128], [-6.321, 6.322, 12.118], [-6.33, 9.495, 12.121], [-3.159, 3.168, 12.13], [-3.163, 6.33, 12.117], [-15.831, 6.332, 12.125], [0.006, 3.164, 12.121], [-0.003, 6.336, 12.118], [-11.069, 7.911, 12.307], [-11.08, 11.078, 12.308], [-7.903, 7.91, 12.329], [-11.076, 4.746, 12.29], [-4.74, 4.746, 12.299], [-4.749, 7.91, 12.327], [-7.908, 4.745, 12.282], [-1.575, 4.748, 12.327], [-1.586, 7.913, 12.301], [-14.237, 7.914, 12.29], [1.579, 4.749, 12.327], [-1.583, 1.584, 12.282], [1.513, 7.941, 14.848], [3.002, 11.119, 14.928], [-1.106, 11.15, 14.873], [-2.125, 7.851, 14.876], [-3.198, 14.189, 14.93], [-4.711, 10.993, 14.848], [-7.311, 14.201, 14.868], [-5.026, 17.263, 14.84], [-10.815, 14.421, 14.84], [-11.698, 11.132, 14.869], [3.711, 8.834, 18.006], [2.171, 5.647, 17.856], [1.173, 11.348, 17.931], [-0.349, 8.175, 17.973], [-1.26, 13.887, 17.907], [-2.884, 10.721, 17.975], [-5.421, 13.238, 17.868], [-6.967, 10.061, 18.011], [-7.94, 15.794, 18.024], [-9.526, 12.634, 17.858], [1.706, 8.493, 20.93], [3.288, 11.657, 20.93], [-0.826, 11.024, 20.93], [-2.408, 7.86, 20.93], [-3.357, 13.556, 20.93], [-4.94, 10.391, 20.93], [-7.471, 12.923, 20.93], [-5.889, 16.088, 20.93], [-10.003, 15.455, 20.93], [-11.585, 12.29, 20.93], [3.763, 8.809, 23.907], [2.181, 5.645, 23.907], [1.231, 11.341, 23.907], [-0.351, 8.176, 23.907], [-1.3, 13.872, 23.907], [-2.883, 10.708, 23.907], [-5.414, 13.24, 23.907], [-6.996, 10.075, 23.907], [-7.946, 15.771, 23.907], [-9.528, 12.607, 23.907]]}, "work_of_adhesion_is_capped": "The calculated work to part is larger than the metal's own work of cohesion, so the work of adhesion is the latter. The work to part is the interface's, and a margin of under about 0.1 J/m² doesn't settle which would break first.", "notes_on_the_results": {"warnings": ["The first layer's atoms have moved sideways against one another by 0.9 Å in rms, so that layer has turned or rearranged under the rest of the film, and the results are for that structure. In PET-MAD this placing takes 0.80 J/m² to part, against a median of 0.80 for all 16."]}, "run_times": ["search of a film's placings with PET-MAD (136 atoms): 96 s on 16 vCPUs (AMD EPYC).", "r²SCAN+rVV10 relaxation of a slab, 5 runs (40 to 136 atoms): 44 to 241 s each on 16 vCPUs (AMD EPYC, Intel Xeon)."]}